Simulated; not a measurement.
{"formula": "Rb2GeF6", "space_group": "Fm-3m", "property": "lattice thermal conductivity", "of": {"temperature_K": 600}, "method": {"name": "the phonons' Boltzmann equation with three-phonon, four-phonon and isotope scattering, and wave-like tunnelling between branches, on forces from r²SCAN", "program": "The DFT code, phono3py 4.13 and FourPhonon 1.3, with our own scripts for the force constants", "known_error": "In our tests near 300 K, some in PBEsol, crystals that were too anharmonic for this method or had imaginary modes came out at 0.3 to 4 times the measured value."}, "notes": ["The crystal is taken as perfectly ordered, and any mixing of its elements on one kind of site, as in a solid solution, would usually lower the conductivity, and greatly if their masses differ widely.", "Wavevectors q are in the reciprocal axes of the conventional cell.", "The remaining notes are on the crystal's structure and ground state.", "The gap of a halide in r²SCAN is typically 25 to 35% too narrow, by our tests."], "caution": "Some of these results are doubtful; see the notes after them.", "values": {"conductivity_W_per_m_K": null}, "structure": {"cell": {"a": 8.508}, "sites": [["Rb", "8c", 0.25, 0.25, 0.25], ["Ge", "4a", 0, 0, 0], ["F", "24e", 0.2122, 0, 0]], "relaxed_in": "r²SCAN", "starting_structure": "a calculated one from the Materials Project"}, "ground_state": {"method": "r²SCAN", "program": "dft", "energy_above_hull_meV_per_atom": 0, "magnetic_order": "none"}, "notes_on_the_results": {"notes": ["The conductivity isn't settled, since at 600 K the calculated widths of its phonons are on average 32.3% of their frequencies, counting none as over 100%, and we trust this perturbation theory only up to 8%. Without four-phonon scattering, whose calculated rates are unsure once they are so high, the mean width would be 1.7%. The fitted force constants give no imaginary phonon.", "The solution itself came to 0.70 W/(m K), as a mean over directions. That and the figures below may be far off, and count as no values. In our tests, crystals that were too anharmonic mostly came out at 0.4 to 0.9 times their measured conductivities, but CuI at 4 times. The force constants were fitted to the forces in 56 randomly displaced supercells, with Born charges found by perturbation theory with r²SCAN.", "The heat capacity is 2.31 MJ/(m³ K). In displacements as large as classical thermal motion's, the cubic forces are 27% of the harmonic ones. The strongest bonds set that figure, which says little of a loosely held atom. Over all the modes, most of which carry little heat, the phonons' widths are on average 32.3% of their frequencies, and would be 1.7% without four-phonon scattering. Four-phonon collisions make 45% of the scattering of those that carry the heat.", "Half of the heat is carried by phonons below 37 cm⁻¹, and nine tenths below 106, in a spectrum that reaches 632 and whose widest gap runs from 368 to 474. Half is carried by free paths of over 3.0 nm, in modes that hold 2.0% of the heat capacity. Half is carried by phonons that are faster than 1.5 km/s, and half by those that live longer than 1.7 ps. These medians follow whichever modes still carry the heat, so more scattering can raise them.", "By frequency, in steps of 50 cm⁻¹ from zero, the shares of the heat are 73, 17, 2, 0, 0, 0 and 4%, with 4% above 350. By branch, counted from the lowest at each wavevector, the first 6 carry 28, 29, 30, 1, 1 and 0%, and the other 21 together 11%.", "These are the 8 modes with the largest shares of the heat on this mesh of 1,331 wavevectors, each with its number of equivalent wavevectors, its frequency, speed and lifetime, and their joint share: branch 3 at q = (3/11, 1/11, 1/11), ×24, 33 cm⁻¹, 2.7 km/s, 3.1 ps, 4.3%; branch 3 at q = (1/11, 1/11, 1/11), ×8, 18 cm⁻¹, 2.9 km/s, 5.4 ps, 4.1%; branch 3 at q = (2/11, 0, 0), ×6, 20 cm⁻¹, 2.8 km/s, 6.4 ps, 3.1%; branch 3 at q = (2/11, 2/11, 0), ×12, 29 cm⁻¹, 2.7 km/s, 3.9 ps, 3.0%; branch 1 at q = (2/11, 2/11, 0), ×12, 15 cm⁻¹, 1.4 km/s, 8.8 ps, 1.9%; branch 3 at q = (4/11, 2/11, 0), ×24, 44 cm⁻¹, 2.5 km/s, 1.7 ps, 1.8%; branch 1 at q = (5/11, 3/11, 1/11), ×48, 31 cm⁻¹, 1.4 km/s, 2.9 ps, 1.8%; branch 3 at q = (3/11, 3/11, 1/11), ×24, 44 cm⁻¹, 2.6 km/s, 1.5 ps, 1.7%. The modes nearest Γ also stand for the longer waves that the mesh misses, so their shares, and those of the lowest frequencies, depend on the mesh. The four-phonon rates are sampled at random, so the lifetime and share of a mode that is scattered mostly that way can be far off.", "It would be 148% higher without four-phonon scattering, the same with one isotope of each element, and the same by relaxation times. The rise without four-phonon scattering is more than those collisions' share suggests, partly since it rests on modes with little other scattering, which are sampled coarsely. Tunnelling between modes gives 54% of it, or 0.38 W/(m K), which is left out of the shares of the heat above. Our own correction for the longest sound waves, which phono3py's mesh samples poorly, gives 3% of the conductivity. In grains of 100 nm, whose walls scatter every phonon, it is 0.69 W/(m K), or 99% as much. That includes 0.38 W/(m K) of tunnelling, which was calculated again with the walls' scattering added to the modes' widths. Of the heat in those grains, tunnelling aside, half is carried below 39 cm⁻¹ and nine tenths below 109, and the lowest three branches carry 87%. Tunnelling isn't calculated again for the mean values without four-phonon scattering and with one isotope of each element, but is held at 0.38 W/(m K).", "By the fitted force constants, the lowest optical mode at Γ is 74 cm⁻¹, with 100% of its kinetic energy on F; and the lowest mode of the waves that double the cell, at L, is 37 cm⁻¹, moving the atoms mostly across the wavevector, with 43% of its kinetic energy on Rb, 33% on F and 24% on Ge. Under 40 cm⁻¹ the fit can be off by tens of cm⁻¹, and can hide a weak instability. A mode can be low because its atoms are heavy, so these shares needn't show which atom is held most loosely.", "At 600 K its phonons are strongly damped. Heat then also shifts their frequencies, which is left out, and can change the value by a third or more.", "A separate calculation of its harmonic spectrum, by frozen waves, found no imaginary mode at its own wavevectors."]}, "run_times": {"this_property": ["Drawing of randomly displaced supercells: 1 s on 4 vCPUs (Intel Xeon).", "r²SCAN single point, 48 runs: from 11 s (27 atoms, 4 k-points) to 32 s (36 atoms, 2×2×2 k-mesh) on 4 vCPUs (Intel Xeon), summing to 18 min.", "r²SCAN single point, 12 runs (45 atoms): from 4 s to 15 s (both of those: 2×2×2 k-mesh) on 16 vCPUs, summing to 90 s.", "r²SCAN DFPT permittivity and Born charges with their ground state (9 atoms, 4×4×4 k-mesh, further k-points of its own for the field's response): 19 s on 4 vCPUs (Intel Xeon).", "phono3py and FourPhonon, phonon Boltzmann transport with three-phonon scattering and randomly sampled four-phonon processes, after a fit of force constants to given forces (9 atoms, 1,331 three-phonon q-points): 56 s on 16 vCPUs (Intel Xeon).", "Together these used 1.8 vCPU-hours."]}}